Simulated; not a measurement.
{"material": "amorphous Si₅₃Y₃₀Al₁₇ oxide", "nominal_atomic_percent": {"Al": 6.15, "O": 63.83, "Si": 19.17, "Y": 10.85}, "how_its_cells_were_made": "The learned potential PET-MAD-S 1.6 cooled 6 melts of about 100 atoms (starting temperature 4000 to 4100 K) at 87 to 91 K/ps, with its pressure corrected to DFT's, to 45% of their starting temperature, and then to 300 K in a few ps. VASP, in r²SCAN+rVV10 without spin, then relaxed each glass's atoms and volume at 0 K. Springs kept the hot anions from pairing. So fast a quench leaves more disorder than a real glass has, and the composition may really crystallise or unmix.", "cell": "Number 6 of 6. One cell's values scatter about the glass's.", "atoms_in_the_cell": {"Al": 7, "O": 65, "Si": 19, "Y": 11}, "structure": {"method": "A learned potential's quench, last relaxed in r²SCAN+rVV10 by our DFT code.", "cubic_cell_side_angstrom": 11.048, "positions_angstrom": {"Al": [[0.0, 9.51, 5.69], [7.91, 3.15, 4.08], [8.7, 2.04, 1.31], [7.23, 0.97, 8.54], [10.02, 0.67, 9.7], [10.82, 6.84, 7.09], [2.3, 4.15, 0.43]], "O": [[1.22, 5.96, 2.39], [9.4, 9.89, 5.48], [1.3, 6.02, 6.74], [4.08, 0.17, 1.19], [10.54, 6.57, 8.88], [8.9, 1.92, 8.95], [3.61, 10.0, 7.02], [2.46, 7.74, 8.31], [9.92, 1.02, 0.35], [9.78, 6.6, 3.01], [6.61, 2.52, 5.08], [8.25, 3.23, 0.14], [2.38, 2.53, 10.69], [5.6, 4.95, 10.1], [7.49, 0.82, 6.85], [5.73, 6.77, 1.22], [0.79, 1.77, 4.23], [7.6, 0.3, 1.07], [10.08, 2.64, 2.34], [2.56, 2.06, 5.97], [9.87, 0.29, 3.31], [1.13, 10.56, 1.97], [7.46, 2.33, 2.59], [2.92, 1.01, 8.73], [5.62, 9.28, 2.91], [1.66, 3.53, 2.0], [8.37, 8.89, 0.2], [10.25, 4.13, 9.72], [3.15, 9.51, 10.04], [3.81, 4.84, 0.89], [8.69, 9.25, 2.88], [5.14, 4.92, 5.14], [10.3, 6.27, 0.42], [5.17, 0.51, 5.14], [2.69, 0.05, 4.15], [2.44, 4.31, 4.41], [5.69, 10.94, 8.4], [10.68, 10.01, 9.73], [1.67, 3.43, 8.2], [11.03, 4.56, 4.14], [8.22, 8.13, 7.44], [6.33, 6.48, 6.98], [4.27, 2.17, 2.93], [8.07, 10.73, 9.55], [0.51, 1.22, 9.05], [3.8, 5.77, 7.3], [8.28, 4.84, 4.06], [5.97, 9.09, 6.33], [7.77, 4.26, 8.84], [0.66, 8.98, 4.19], [9.34, 2.39, 4.87], [9.88, 6.15, 5.8], [2.9, 8.68, 2.76], [5.86, 9.87, 10.87], [0.1, 8.56, 7.16], [5.04, 8.38, 8.58], [0.96, 10.95, 6.21], [7.4, 7.59, 4.83], [3.94, 7.07, 10.57], [1.41, 5.28, 10.49], [5.51, 3.99, 7.58], [7.45, 0.09, 4.3], [0.38, 8.26, 1.7], [3.09, 7.72, 5.62], [6.12, 2.24, 9.4]], "Si": [[1.39, 4.56, 3.22], [6.69, 0.94, 5.51], [5.08, 9.68, 7.59], [6.2, 3.87, 9.04], [10.94, 5.53, 10.11], [4.86, 5.83, 0.21], [1.38, 9.16, 2.77], [3.66, 8.11, 9.36], [8.82, 10.31, 4.08], [8.81, 3.39, 9.72], [2.7, 6.86, 6.88], [5.25, 5.34, 6.66], [10.27, 1.85, 3.7], [1.81, 0.86, 5.21], [10.93, 6.71, 1.86], [9.68, 5.55, 4.32], [1.84, 2.16, 9.15], [7.41, 10.19, 10.98], [7.07, 7.79, 6.38]], "Y": [[7.19, 7.65, 2.78], [4.36, 2.95, 4.87], [1.63, 10.21, 8.35], [4.48, 0.62, 10.13], [2.46, 1.33, 2.12], [4.09, 9.42, 4.74], [4.36, 8.88, 1.16], [10.08, 10.14, 1.28], [9.26, 8.49, 9.19], [5.87, 0.7, 2.63], [1.17, 3.83, 6.19]]}}, "density": {"method": "The volume that VASP's r²SCAN+rVV10 gave after the learned potential's quench.", "known_error": "It was 4% from the measured density (root mean square) in 45 oxide glasses and dense films.", "g_per_cm3": 3.37}, "thermal_conductivity": {"method": "Calculated by the harmonic theory of Allen and Feldman, in r²SCAN+rVV10 without spin, by our plane-wave PAW DFT code. That relaxed the cell's atoms again at its volume, to 0.003 eV/Å, and found its force constants by perturbation theory, at 500 eV and Γ. They were interpolated to 4×4×4 wavevectors, with the long-ranged forces of the Born charges. A mode's diffusivity sums its couplings to the others by the heat flux, and we gave that sum's delta function a Gaussian's standard deviation of 1.3 meV, which is four spacings of the lower half of the modes. The modes have Bose–Einstein statistics, and the structure is frozen at every temperature. Anharmonicity, the long free paths of sound waves, any electrons' heat and a film's interfaces are left out.", "known_error": "It usually reads low, and it failed its check on films. For about 55 bulk oxide glasses at room temperature, it gave a median 0.8 of the measured value, and 0.65 to 1.1 for eight in ten. About a quarter of those were measured as diffusivities, which we multiplied by our own heat capacities. For 19 oxide and nitride films the median was 0.8 too, but that range was 0.5 to 1.6, and it predicted the changes between one laboratory's films no better than assuming none. In–Zn and In–Ga–Zn oxides read 0.45 to 0.75, and no oxide of Hf or Zr could be checked. Other temperatures are nearly unchecked, and the cold values can be much lower still, as Si₃N₄'s was at 100 K.", "at_300_k_w_per_m_k": 0.79, "along_x_y_and_z_at_300_k_w_per_m_k": [0.779, 0.751, 0.841], "by_temperature_w_per_m_k": {"100 K": 0.399, "150 K": 0.552, "200 K": 0.659, "250 K": 0.735, "300 K": 0.79, "400 K": 0.864, "500 K": 0.909, "600 K": 0.937}}, "dielectric_response": {"method": "Perturbation theory in r²SCAN+rVV10 by our DFT code, on a shifted 2×2×2 mesh, with the ions' part from the harmonic modes at Γ. One soft mode can dominate that part in a cell.", "known_error": "These weren't themselves checked against measurements. In 356 oxide cells both constants were a median 2% above those of a method in VASP, whose static constant erred by about 25% against measured oxides. That one was 1.6 to 1.8 times too high for five of nine films with much La or Zr, and only 0.4 to 0.6 of the four highest measured constants, those of Nb₂O₅, SrTa₂O₆, LaLuO₃ and a bismuth borate.", "electronic_dielectric_constant": 2.79, "static_dielectric_constant": 8.19, "mean_born_charges_e": {"Al": 2.76, "O": -1.84, "Si": 3.2, "Y": 3.57}}, "run_times": ["r²SCAN+rVV10 relaxation, perturbation theory with a field and Allen–Feldman sums in our DFT code (102 atoms): 568 s on 16 vCPUs (AMD EPYC)."]}